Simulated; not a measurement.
{"formula": "TiNi9Ge2", "space_group": "P4/mmm", "property": "optical response and colour of a metal", "method": {"name": "r²SCAN", "program": "dft", "known_error": "In our tests on 21 metals, its reflectance near 633 nm missed the measured one by 4 percentage points in the median, but by 19 to 28 in copper, TiN and AuAl₂, and in an earlier test by 38 in VN."}, "notes": ["The spectrum is that of independent particles, without local fields or spin–orbit coupling. The free electrons' damping isn't calculated, but taken as 0.1 eV. The transitions between bands are smeared by 0.1 eV, and their lifetimes, which would smooth peaks and dips, are left out.", "A reflectance is a flat surface's at normal incidence, and the colour is that of its mirror reflection in daylight. They and ε are means over polarisations. The film is free-standing and has that mean ε, and the sunlight is AM1.5G. The sphere is far smaller than the wavelength, and a value for a range is a mean over photon energy.", "The lowest plasmon is taken as the first energy at which ε₁ rises through zero with an ε₂ under 2, or under 5 if that zero is sharp. The strongest peak of energy loss can lie far higher. Over 8 eV ε₁ often grazes zero, so the plasmon can be many eV wide, and another zero could have counted. Its energy hasn't been tested against measurement."], "structure": {"cell": {"a": 3.551, "c": 10.598}, "sites": [["Ti", "1a", 0, 0, 0], ["Ni", "1c", 0.5, 0.5, 0], ["Ni", "2e", 0, 0.5, 0.5], ["Ni", "2h", 0.5, 0.5, 0.3355], ["Ni", "4i", 0, 0.5, 0.1686], ["Ge", "2g", 0, 0, 0.3341]], "relaxed_in": "r²SCAN", "starting_structure": "a calculated one from the Alexandria database"}, "values": {"unscreened_plasma_energy_of_free_electrons_eV": 2.08, "least_unscreened_plasma_energy_over_polarisations_eV": 1.99, "polarisation_of_plasmon_and_onset": "none, as they are those of the mean ε", "lowest_plasmon_eV": 17.35, "interband_onset_eV": null, "reflectance_percent": {"450 nm": 58, "550 nm": 62, "633 nm": 66, "650 nm": 68}, "permittivity_at_633_nm": {"ε1": -11, "ε2": 28}, "interband_ε2": {"0.5 eV": 39, "0.75 eV": 59, "1 eV": 57, "1.25 eV": 61, "1.5 eV": 60, "2 eV": 26, "3 eV": 16, "5 eV": 8.7}, "plasmonic_quality_−ε1/ε2_at_633_nm": 0.38, "colour_CIELAB": {"L*": 83, "a*": 1, "b*": 4, "C*": 4}, "sunlight_absorbed_by_an_opaque_piece_percent": 35, "daylight_through_a_10_nm_film_percent": 17, "width_of_hyperbolic_range_eV": 0.0, "absorption_of_a_small_sphere_in_water_um2_per_um3": {"400 to 700 nm": 13, "700 to 1350 nm": 2.4}, "mean_interband_ε2_from_800_to_2500_nm": 57}, "ground_state": {"method": "r²SCAN", "program": "dft", "energy_above_hull_meV_per_atom": 2, "magnetic_order": "none"}, "notes_on_the_results": {"notes": ["The free electrons' plasma energy is 2.08 eV (2.1 across c and 2.0 along c). The mean ε₁ first rises through zero at 0.21 eV, but with an ε₂ of 62 that is too damped to count as a plasmon. The lowest zero that is sharp, or has little loss, is the plasmon at 17.35 eV.", "Up to 8 eV, the mean ε₂ of the transitions between bands has local peaks of 66 at 0.9 eV and 65 at 1.4 eV. It is already over 1 at 0.3 eV, the lowest energy that is looked at, so no onset is given. A clear window, in which it stays under 1 just above the plasmon, is looked for only where the plasmon lies under 5 eV.", "At 633 nm, depending on the polarisation, it reflects 68% across c and 62% along c, a contrast of 6 points.", "The absorption of a small sphere of it in water has no strong, clear peak between 0.5 and 5 eV, but rises to 61 μm² per μm³ by 5 eV. The sphere's plasmon needs ε₁ near −3.5 and a small ε₂."]}, "run_times": {"this_property": ["r²SCAN single point with independent-particle optics (12 atoms, 432 k-points, 198 bands, k·p interpolation between the k-points): 3.6 min on 4 vCPUs (AMD EPYC)."]}}